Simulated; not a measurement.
{"series": "Wet etching of Si(NH₂)₂F–NHSiH₃, with 6 further water molecules", "what_changes": "the etchant", "about": "These values are gathered from the members' own records, and the series may have further members that aren't given here. A pair of members is compared in the methods that have both. The methods disagree on it if two put it in opposite orders, each by more than any stated margin, and it's otherwise too close to tell if one is within that margin. Signs are counted likewise. A percentage is null where the mean size is within the margin. Agreement between methods doesn't show that they're right.", "quantities": [{"quantity": "the free-energy barrier at 25 °C, in kJ/mol, as the largest rise from the separate reactants, their complex or an intermediate", "methods_and_checks": ["Each cluster is a free molecule, whose name gives the bond that breaks after a dash, or as atoms 1 and 2 of its SMILES, and one step's rate isn't a film's etch rate. The functionals' values are def2-TZVPD single points by PySCF 2.15.1, in SMD water unless another continuum is named, on B3LYP-D4's structures, which a learned potential proposed, and with B3LYP-D4's vibrations. Any CCSD(T) is Psi4 1.11's DLPNO, with MP2's correction to the basis limit and ωB97M-V's solvation. The separate reactants are the cluster alone, and the etchant with its waters, each at 1 mol/L but for water, which is pure. Every method's barrier is along the path whose top is the lowest found by ωB97M-V, though it may start from a minimum beside that path, and every method's highest free energy is on that same path, which needn't be the lowest by the other methods. These calculations missed their check against measurements. ωB97M-V's barriers are 13 kJ/mol (17%) off on average for molecules in water, and order 49 of 53 clearly different pairs rightly, but its differences are about as far off as the measured ones are large. Against films' etch rates it's 27 kJ/mol (30%) off for Si, Ge and their compounds, and 44 (54%) too low for metals' oxides. It orders only 24 of 35 clear pairs of films rightly, and wrongly makes nitride faster than silica in dilute HF, and Ge slower than Si in H₂O₂.", {"for": ["OH⁻", "H₃O⁺ (hydrolysis)"], "about": "Water's own path also runs in such a bath, so a barrier above water's doesn't mean that this etchant slows the step."}]}, {"quantity": "the path's highest free energy above the separate reactants at 25 °C, in kJ/mol", "methods_and_checks": ["Each cluster is a free molecule, whose name gives the bond that breaks after a dash, or as atoms 1 and 2 of its SMILES, and one step's rate isn't a film's etch rate. The functionals' values are def2-TZVPD single points by PySCF 2.15.1, in SMD water unless another continuum is named, on B3LYP-D4's structures, which a learned potential proposed, and with B3LYP-D4's vibrations. Any CCSD(T) is Psi4 1.11's DLPNO, with MP2's correction to the basis limit and ωB97M-V's solvation. The separate reactants are the cluster alone, and the etchant with its waters, each at 1 mol/L but for water, which is pure. Every method's barrier is along the path whose top is the lowest found by ωB97M-V, though it may start from a minimum beside that path, and every method's highest free energy is on that same path, which needn't be the lowest by the other methods. These calculations missed their check against measurements. ωB97M-V's barriers are 13 kJ/mol (17%) off on average for molecules in water, and order 49 of 53 clearly different pairs rightly, but its differences are about as far off as the measured ones are large. Against films' etch rates it's 27 kJ/mol (30%) off for Si, Ge and their compounds, and 44 (54%) too low for metals' oxides. It orders only 24 of 35 clear pairs of films rightly, and wrongly makes nitride faster than silica in dilute HF, and Ge slower than Si in H₂O₂.", {"for": ["OH⁻", "H₃O⁺ (hydrolysis)"], "about": "Water's own path also runs in such a bath, so a barrier above water's doesn't mean that this etchant slows the step."}], "members": [{"member": "water", "ωB97M-V": 59.8, "PBE0-D3(BJ)": 46.0, "r²SCAN-D4": 37.6, "LC-ωPBE-D3(BJ)": 51.8, "ωB97M-V in C-PCM": 65.1}, {"member": "OH⁻", "ωB97M-V": 51.9, "PBE0-D3(BJ)": 52.5, "r²SCAN-D4": 44.7, "LC-ωPBE-D3(BJ)": 61.0, "ωB97M-V in C-PCM": 47.9}, {"member": "H₃O⁺ (hydrolysis)", "ωB97M-V": 13.7, "PBE0-D3(BJ)": 19.5, "r²SCAN-D4": 15.5, "LC-ωPBE-D3(BJ)": 20.9, "ωB97M-V in C-PCM": 11.0}, {"member": "HF", "ωB97M-V": 21.3, "PBE0-D3(BJ)": 27.4, "r²SCAN-D4": 19.7, "LC-ωPBE-D3(BJ)": 24.3, "ωB97M-V in C-PCM": 39.8}, {"member": "F⁻", "ωB97M-V": 72.6, "PBE0-D3(BJ)": 58.7, "r²SCAN-D4": 51.4, "LC-ωPBE-D3(BJ)": 67.9, "ωB97M-V in C-PCM": 67.4}, {"member": "HF₂⁻", "ωB97M-V": 40.3, "PBE0-D3(BJ)": 39.0, "r²SCAN-D4": 36.6, "LC-ωPBE-D3(BJ)": 35.9, "ωB97M-V in C-PCM": 55.1}, {"member": "H₃PO₄", "ωB97M-V": 13.7, "PBE0-D3(BJ)": 15.5, "r²SCAN-D4": 14.2, "LC-ωPBE-D3(BJ)": 10.8, "ωB97M-V in C-PCM": 32.2}], "agreement": {"margin": 4.0, "all methods": {"on_each_member's_sign": {"agree": 7, "disagree": 0}, "on_each_pair's_order": {"agree": 15, "disagree": 3, "too_close_to_tell": 3}}, "PBE0-D3(BJ) against ωB97M-V": {"on_each_member's_sign": {"agree": 7, "disagree": 0}, "on_each_pair's_order": {"agree": 19, "disagree": 1, "too_close_to_tell": 1}, "mean_difference": -2.1, "mean_absolute_difference_as_percent_of_the_mean_size": 15.8, "mean_absolute_difference_in_changes_between_members_as_percent_of_their_mean_size": 34.2}, "r²SCAN-D4 against ωB97M-V": {"on_each_member's_sign": {"agree": 7, "disagree": 0}, "on_each_pair's_order": {"agree": 18, "disagree": 1, "too_close_to_tell": 2}, "mean_difference": -7.66, "mean_absolute_difference_as_percent_of_the_mean_size": 21.3, "mean_absolute_difference_in_changes_between_members_as_percent_of_their_mean_size": 40.4}, "LC-ωPBE-D3(BJ) against ωB97M-V": {"on_each_member's_sign": {"agree": 7, "disagree": 0}, "on_each_pair's_order": {"agree": 18, "disagree": 1, "too_close_to_tell": 2}, "mean_difference": -0.1, "mean_absolute_difference_as_percent_of_the_mean_size": 14.4, "mean_absolute_difference_in_changes_between_members_as_percent_of_their_mean_size": 27.5}, "ωB97M-V in C-PCM against ωB97M-V": {"on_each_member's_sign": {"agree": 7, "disagree": 0}, "on_each_pair's_order": {"agree": 18, "disagree": 1, "too_close_to_tell": 2}, "mean_difference": 6.46, "mean_absolute_difference_as_percent_of_the_mean_size": 25.2, "mean_absolute_difference_in_changes_between_members_as_percent_of_their_mean_size": 44.6}}}, {"quantity": "the free energy of the whole reaction with the neutral reagent, between separate molecules with no explicit water at 25 °C, in kJ/mol", "methods_and_checks": ["Each cluster is a free molecule, whose name gives the bond that breaks after a dash, or as atoms 1 and 2 of its SMILES, and one step's rate isn't a film's etch rate. The functionals' values are def2-TZVPD single points by PySCF 2.15.1, in SMD water unless another continuum is named, on B3LYP-D4's structures, which a learned potential proposed, and with B3LYP-D4's vibrations. Any CCSD(T) is Psi4 1.11's DLPNO, with MP2's correction to the basis limit and ωB97M-V's solvation. The separate reactants are the cluster alone, and the etchant with its waters, each at 1 mol/L but for water, which is pure.", "Against eight measured equilibria, ωB97M-V's net reactions are 28 kJ/mol (109%) too favourable for the four in which HF replaces a borate's OH, and 6 (47%) off on average for the rest.", {"for": ["HF"], "about": "Against the NBS tables (Wagman et al., J. Phys. Chem. Ref. Data 11, Suppl. 2, 1982), ωB97M-V in SMD hydrates a lone HF 14 kJ/mol (43%) too weakly, and a water 4 kJ/mol (16%) too strongly, which by itself makes the side with HF too high."}], "members": [{"member": "water", "ωB97M-V": -39.7, "PBE0-D3(BJ)": -36.4, "r²SCAN-D4": -41.8, "LC-ωPBE-D3(BJ)": -35.8, "CCSD(T)": -38.2, "ωB97M-V in C-PCM": -43.9}, {"member": "HF", "ωB97M-V": -77.1, "PBE0-D3(BJ)": -72.6, "r²SCAN-D4": -81.5, "LC-ωPBE-D3(BJ)": -72.2, "CCSD(T)": -76.4, "ωB97M-V in C-PCM": -78.3}, {"member": "H₃PO₄", "note": "The form of N[Si](N)(F)OP(=O)(O)O that is used has NH₃(Si) and O(P) in place of the named form's NH₂(Si) and OH(P), since none was found that is clearly lower by ωB97M-V.", "ωB97M-V": -40.1, "PBE0-D3(BJ)": -42.3, "r²SCAN-D4": -47.0, "LC-ωPBE-D3(BJ)": -41.7, "CCSD(T)": -40.8, "ωB97M-V in C-PCM": -34.5}], "agreement": {"margin": 4.0, "all methods": {"on_each_member's_sign": {"agree": 3, "disagree": 0}, "on_each_pair's_order": {"agree": 2, "disagree": 1}}, "PBE0-D3(BJ) against ωB97M-V": {"on_each_member's_sign": {"agree": 3, "disagree": 0}, "on_each_pair's_order": {"agree": 2, "disagree": 0, "too_close_to_tell": 1}, "mean_difference": 1.87, "mean_absolute_difference_as_percent_of_the_mean_size": 6.4, "mean_absolute_difference_in_changes_between_members_as_percent_of_their_mean_size": 17.9}, "r²SCAN-D4 against ωB97M-V": {"on_each_member's_sign": {"agree": 3, "disagree": 0}, "on_each_pair's_order": {"agree": 2, "disagree": 0, "too_close_to_tell": 1}, "mean_difference": -4.47, "mean_absolute_difference_as_percent_of_the_mean_size": 8.5, "mean_absolute_difference_in_changes_between_members_as_percent_of_their_mean_size": 12.8}, "LC-ωPBE-D3(BJ) against ωB97M-V": {"on_each_member's_sign": {"agree": 3, "disagree": 0}, "on_each_pair's_order": {"agree": 2, "disagree": 0, "too_close_to_tell": 1}, "mean_difference": 2.4, "mean_absolute_difference_as_percent_of_the_mean_size": 6.6, "mean_absolute_difference_in_changes_between_members_as_percent_of_their_mean_size": 17.4}, "CCSD(T) against ωB97M-V": {"on_each_member's_sign": {"agree": 3, "disagree": 0}, "on_each_pair's_order": {"agree": 2, "disagree": 0, "too_close_to_tell": 1}, "mean_difference": 0.5, "mean_absolute_difference_as_percent_of_the_mean_size": 1.8, "mean_absolute_difference_in_changes_between_members_as_percent_of_their_mean_size": 5.9}, "ωB97M-V in C-PCM against ωB97M-V": {"on_each_member's_sign": {"agree": 3, "disagree": 0}, "on_each_pair's_order": {"agree": 2, "disagree": 0, "too_close_to_tell": 1}, "mean_difference": 0.0667, "mean_absolute_difference_as_percent_of_the_mean_size": 7.0, "mean_absolute_difference_in_changes_between_members_as_percent_of_their_mean_size": 26.2}}}]}